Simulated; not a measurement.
{"property": "binding energies and charge levels of a defect pair", "host": "monoclinic HfO₂", "formula": "HfO2", "space_group": "P2_1/c", "defect": "Si on a site of Hf next to an interstitial H", "symbol": "Si_Hf–H_i", "method": "The defects' values and the gaps are calculated by DFT, and not measured. The main ones are the hybrid HSE06's, with PBE0's and r²SCAN's beside them where those were obtained. The program is the DFT code, a plane-wave PAW code, at 420 eV, with one mean-value k-point in each supercell. In every functional the cell is held at r²SCAN's lattice, and the host's sites and the distances between them are r²SCAN's. At each charge r²SCAN relaxed many starts in the small cell (sites, bonds made or broken, spins and random moves), and the best of those in the main cell. HSE06 then relaxed the best few at the charges that might be stable, with further starts where a carrier might settle on one atom. PBE0, whose gap is wider, relaxed HSE06's lowest states again. Charged cells have Kumagai and Oba's correction (Phys. Rev. B 89, 195205), by our own code, with the static permittivity. Band edges are the perfect crystal's in the same functional, a hybrid's from a coarse mesh plus r²SCAN's change to a fine one, and they aren't shifted to the measured gap. As a check of the size, r²SCAN's lowest structures were relaxed again in the large cell. There is no spin–orbit coupling, dispersion term or vibrational energy. Each run's spin is collinear and fixed. Open shells with no net spin were tried only on dangling bonds in a covalent crystal, or where some moments had turned over by themselves. Holes on separate anions were mostly tried only with parallel spins, so their net spin is undecided.", "known_error": "Against 60 measured levels of pairs, most of them in Si and none a deep one in an oxide, this method's HSE06 missed by 0.09 eV on average and by at most 0.42, so close levels or spins may be in the wrong order, and 14 of the 60 came out metastable or at or beyond a band's edge. Against 18 measured binding energies HSE06 missed by 0.21 eV on average and by at most 0.74, nearly always binding too strongly. Other functionals' values weren't checked against measurements. Levels in wide-gap oxides and nitrides are probably less sure, since they move with the share of exact exchange. The large cell moved about 95% of r²SCAN's levels and bindings by 0.09 eV or less, though it tends to move a layered host's further. Searching 61 defects again, with three times the random moves, found a lower state in HSE06 for 5 of them, by 0.2 to 0.5 eV, and at 7 of 183 stable charges.", "definitions": "The two parts are nearest neighbours of their kinds of site, and an interstitial lies beside its partner or on an atom beside it. A binding energy is the separate parts' energy less the pair's, so it's positive where they attract. At a fixed charge the parts share it in the cheapest way that their counted states allow, which may leave a hole (h⁺) or an electron (e⁻) to the crystal. At a given Fermi level each has its own stable charge, and electrons come and go at that level. A neutral defect is the lowest of its neutral state and its charged ones with their carriers given to the crystal, at the band's edge or self-trapped. Each charge has the lowest sites, shape and spin that were found for it, so a level may join states on unlike sites. Levels are thermodynamic. Stable charges, structures and unlabelled values are HSE06's. A level at or just beyond an edge is of a localised state, and may lie inside the real gap, above all where HSE06's is too narrow. Another functional's values are for the same charges, from its own valence band, and may lie outside its own gap. They're left out where no such state was obtained in it, or its lowest isn't counted. A state isn't counted if a carrier has over 30% of its weight spread on the far half of the atoms, so shallow, hydrogen-like levels are missing, and such a donor or acceptor shows as charged across the gap. Nor is one in which the host breaks down at an extreme charge, by joining its anions with more holes than the parts bring or by further atoms leaving their sites, though most that have a milder charge's shape do count, as do most pairs with v_O at +2. Such states weren't searched in full. A state's energy is its cell's less the perfect cell's, with its electrons exchanged at the valence band's top and no reservoir for its atoms. Its nearest atoms are in Å from its middle. An atom's moment is the spin in its share of the cell, which can be a neighbour's dangling bond's. A small v is a vacancy.", "notes_with_values_in_HSE06_unless_they_name_another_method": ["Some of these results are doubtful; see the notes after them."], "band_gap_eV": {"HSE06": 5.69, "PBE0": 6.45, "r2SCAN": 4.59}, "binding_energies": {"at_fixed_charge": [{"reaction": "Si_Hf(0) + H_i(+1) → Si_Hf–H_i(+1)", "binding_eV": {"HSE06": 0.7, "PBE0": 0.69, "r2SCAN": 0.61, "r2SCAN_in_the_large_cell": 0.6}}, {"reaction": "Si_Hf(0) + H_i(-1) → Si_Hf–H_i(-1)", "binding_eV": {"HSE06": 1.87, "PBE0": 1.87, "r2SCAN": 1.81, "r2SCAN_in_the_large_cell": 1.76}}], "by_fermi_level_in_HSE06": [{"fermi_level": "the host's own trapped hole's", "reaction": "Si_Hf(+1) + H_i(+1) + e⁻ → Si_Hf–H_i(+1)", "binding_eV": {"HSE06": 0.1}}, {"fermi_level": "mid-gap", "reaction": "Si_Hf(0) + H_i(+1) → Si_Hf–H_i(+1)", "binding_eV": {"HSE06": 0.7}}, {"fermi_level": "the conduction band's bottom", "reaction": "Si_Hf(-2) + H_i(-1) → Si_Hf–H_i(-1) + 2 e⁻", "binding_eV": {"HSE06": 0.19}}], "between_neutral_defects_in_HSE06": {"binding_eV": {"HSE06": 1.58}, "with_their_carriers_in_the_crystal": []}}, "stable_charges_in_HSE06": [1, -1], "charge_transition_levels": [{"transition": "(+1/-1)", "above_valence_band_eV": {"HSE06": 3.47, "PBE0": 3.85, "r2SCAN": 2.65, "r2SCAN_in_the_large_cell": 2.66}, "below_conduction_band_in_HSE06_eV": 2.22}], "levels_of_metastable_charges_between": [{"transition": "(+1/0)", "above_valence_band_eV": {"HSE06": 4.55, "r2SCAN": 3.65}, "below_conduction_band_in_HSE06_eV": 1.14}, {"transition": "(0/-1)", "above_valence_band_eV": {"HSE06": 2.38, "r2SCAN": 1.65}, "below_conduction_band_in_HSE06_eV": 3.31}], "parts_alone": {"Si_Hf": {"stable_charges_in_HSE06": [1, 0, -1, -2], "charge_transition_levels": [{"transition": "(+1/0)", "above_valence_band_eV": {"HSE06": 0.7, "PBE0": 1.07, "r2SCAN": 0.11, "r2SCAN_in_the_large_cell": 0.09}, "below_conduction_band_in_HSE06_eV": 4.99}, {"transition": "(0/-1)", "above_valence_band_eV": {"HSE06": 4.7, "PBE0": 5.1, "r2SCAN": 3.89, "r2SCAN_in_the_large_cell": 3.93}, "below_conduction_band_in_HSE06_eV": 0.98}, {"transition": "(-1/-2)", "above_valence_band_eV": {"HSE06": 4.99, "PBE0": 5.39, "r2SCAN": 4.33, "r2SCAN_in_the_large_cell": 4.33}, "below_conduction_band_in_HSE06_eV": 0.69}]}, "H_i": {"stable_charges_in_HSE06": [1, -1], "charge_transition_levels": [{"transition": "(+1/-1)", "above_valence_band_eV": {"HSE06": 4.05, "PBE0": 4.44, "r2SCAN": 3.25, "r2SCAN_in_the_large_cell": 3.24}, "below_conduction_band_in_HSE06_eV": 1.63}], "levels_of_metastable_charges_between": [{"transition": "(+1/0)", "above_valence_band_eV": {"HSE06": 5.44, "r2SCAN": 4.51}, "below_conduction_band_in_HSE06_eV": 0.25}, {"transition": "(0/-1)", "above_valence_band_eV": {"HSE06": 2.67, "r2SCAN": 1.98}, "below_conduction_band_in_HSE06_eV": 3.02}]}}, "states": [{"method": "HSE06", "charge": 1, "stable_for_fermi_levels_eV": [0.0, 3.47], "net_spin_μB": 0, "structure": "One H lies between the sites, with 1 O at 0.98 Å. One Si lies 0.85 Å from a 7-fold site of Hf, with 4 O at 1.62 to 1.69 Å. Those two atoms are 2.27 Å apart.", "energy_eV": {"HSE06": 15070.809}, "of_which_Kumagai_Oba_correction_eV": -0.105, "nearest_atoms": ["H -0.17 -0.92 -0.64", "Si 0.17 0.92 0.64", "O -0.92 -1.16 -1.23", "O 0.80 1.94 -0.45", "O 0.69 1.30 2.15", "O 1.04 -0.47 0.47", "O -1.42 1.36 0.99", "O -1.51 -1.32 1.46", "O 1.82 -1.53 -2.12", "O 0.87 -3.26 -0.53", "Hf 0.14 -2.68 -2.49", "Hf -2.51 -2.22 -0.20", "Hf 2.23 -0.06 2.43", "O -1.50 1.54 -1.64", "Hf -0.73 2.65 2.89"], "next_state_found": {"method": "HSE06", "higher_by_eV": {"HSE06": 0.14}, "net_spin_μB": 0, "structure": "One Si lies 0.60 Å from a 7-fold site of Hf, with 5 O at 1.71 to 1.81 Å. One H lies between the sites, with 1 O at 0.97 Å. Those two atoms are 2.31 Å apart."}}, {"method": "HSE06", "charge": 0, "stable_for_fermi_levels_eV": null, "net_spin_μB": 1, "structure": "One Si lies 0.76 Å from a 7-fold site of Hf, with 3 O at 1.63 to 1.66 Å and 1 H at 1.90 Å. One H lies between the sites, with 1 O at 1.00 Å. Those two atoms are 1.90 Å apart. Its largest moments, in μB, are 0.38 on Si and 0.23 on H.", "energy_eV": {"HSE06": 15075.361}, "of_which_Kumagai_Oba_correction_eV": 0}, {"method": "HSE06", "charge": -1, "stable_for_fermi_levels_eV": [3.47, 5.69], "net_spin_μB": 0, "structure": "One Si lies 0.77 Å from a 7-fold site of Hf, with 1 H at 1.40 Å and 3 O at 1.63 to 1.66 Å. One H lies between the sites, with 1 Si at 1.40 Å and 4 O at 2.05 to 2.28 Å. Those two atoms are 1.40 Å apart.", "energy_eV": {"HSE06": 15077.74}, "of_which_Kumagai_Oba_correction_eV": 0.279, "nearest_atoms": ["Si 0.64 -0.20 0.20", "H -0.64 0.20 -0.20", "O 1.17 -1.44 -0.72", "O 1.77 0.99 0.24", "O 0.78 -0.69 1.78", "O -0.82 1.67 -1.61", "O -1.31 -1.15 -1.82", "O -1.29 1.73 1.27", "O -1.80 -1.24 1.15", "Hf 2.51 0.50 2.24", "Hf -2.26 2.59 -0.45"]}, {"method": "HSE06", "charge": -2, "stable_for_fermi_levels_eV": null, "net_spin_μB": 1, "structure": "One Si lies 0.80 Å from a 7-fold site of Hf, with 1 H at 1.40 Å and 3 O at 1.63 to 1.65 Å. One H lies between the sites, with 1 Si at 1.40 Å and 4 O at 2.05 to 2.29 Å. Those two atoms are 1.40 Å apart. Its largest moments, in μB, are 0.23 on Hf and 0.20 on Hf.", "energy_eV": {"HSE06": 15083.563}, "of_which_Kumagai_Oba_correction_eV": 0.703}, {"method": "HSE06", "charge": -3, "stable_for_fermi_levels_eV": null, "net_spin_μB": 0, "structure": "One Si lies 0.82 Å from a 7-fold site of Hf, with 1 H at 1.40 Å and 3 O at 1.63 to 1.65 Å. One H lies between the sites, with 1 Si at 1.40 Å and 4 O at 2.05 to 2.31 Å. Those two atoms are 1.40 Å apart.", "energy_eV": {"HSE06": 15089.421}, "of_which_Kumagai_Oba_correction_eV": 1.258}], "search": {"charges_tried": [-5, -4, -3, -2, -1, 0, 1], "r2SCAN_relaxations_in_the_small_cell": 465, "r2SCAN_relaxations_in_the_main_cell": 36, "HSE06_relaxations": 20}, "host_crystal": {"lattice": "relaxed in r²SCAN", "primitive_cell_Å": ["5.1140 0.0000 -0.0063", "0.0000 5.1815 0.0000", "-0.8642 0.0000 5.2243"], "atoms_Å": ["Hf 0.8923 0.2168 1.5230", "Hf 3.3574 4.9648 3.6950", "Hf 3.7896 2.8075 1.0828", "Hf 0.4602 2.3740 4.1351", "O -0.1845 3.8465 2.7241", "O 4.4343 1.3350 2.4938", "O 4.0022 1.2557 5.1060", "O 0.2476 3.9258 0.1120", "O 1.6318 0.8613 3.4243", "O 2.6180 4.3202 1.7937", "O 2.1859 3.4521 4.4058", "O 2.0639 1.7294 0.8121"], "static_permittivity_in_r2SCAN_xx_yy_zz": [19.8, 18.3, 15.0], "supercells": {"small": {"atoms": 96, "nearest_image_Å": 10.6}, "main": {"atoms": 144, "nearest_image_Å": 12.4, "matrix": [[-1, 2, -1], [1, 2, 1], [2, -1, -1]], "k_point": [0.23, -0.23, -0.208]}, "large": {"atoms": 288, "nearest_image_Å": 15.9}}}, "notes_on_the_results": {"notes_with_values_in_HSE06_unless_they_name_another_method": ["Si_Hf(-2) has more electrons than such parts usually hold, near the conduction band, so some may be the host's own.", "In HSE06 the host traps a hole by itself, 0.10 eV from the band's edge, so a further one that a defect holds no more than 0.05 eV deeper isn't counted."]}, "run_times": ["search of many r²SCAN relaxations, four at a time, in the small cell, 10 runs (96 to 97 atoms): 2,207 to 8,799 s each on 16 vCPUs (AMD EPYC, Intel Xeon).", "r²SCAN relaxation, in the main cell, 37 runs: 79 to 605 s each on 8 vCPUs (AMD EPYC, Intel Xeon).", "HSE06 band edges, in the primitive cell (12 atoms): 17 s on 32 vCPUs (AMD EPYC).", "r²SCAN band edges, in the primitive cell, 2 runs (12 atoms): 8 to 42 s each on 32 vCPUs (AMD EPYC).", "HSE06 relaxation, in the main cell, 21 runs: 7 to 27 s each on one H100.", "r²SCAN relaxation, in the large cell: 94 s on 32 vCPUs (AMD EPYC).", "r²SCAN relaxation, in the large cell, 4 runs: 7 to 12 s each on one H100.", "PBE0 relaxation, in the main cell, 5 runs: 6 to 15 s each on one H100.", "PBE0 band edges, in the primitive cell (12 atoms): 15 s on 32 vCPUs (AMD EPYC)."]}